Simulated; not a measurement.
{"formula": "Sr2TiSnO6", "space_group": "C2/m", "property": "Seebeck coefficient against doping and temperature", "of": {"carriers": "electrons"}, "method": {"name": "Boltzmann equation at a constant relaxation time, on HSE06's bands with spin–orbit coupling", "program": "The DFT code and BoltzTraP2 26.3.1", "known_error": "In our only tests with gaps over 1 eV in r²SCAN, on three oxides and TiCoSb, whose gaps reach 2.2 eV, it fell short of all 14 measured coefficients, typically by a third. Our tests had bands that were fitted to HSE06's levels at fewer k-points."}, "notes": ["Each mass is that of one parabolic band with as many electrons and the same conductivity or Seebeck coefficient.", "The values without an axis are for grains of all orientations side by side. In so low a symmetry the axes are the conductivity's principal ones, which are found anew at each doping and temperature.", "While one sign of carrier conducts, the coefficient depends on how the relaxation time changes with energy, and not on its length. The second set of values has scattering in proportion to the density of states, which in doped crystals missed measurements by more, nearly always falling short, and sometimes had the wrong sign.", "Doping only moves the Fermi level in the static crystal's bands, which is crude at 10²¹ per cm³. Phonon drag and polarons are left out, and whether the crystal can be so doped or so heated isn't calculated.", "The remaining notes are on the crystal's structure and ground state.", "In a wide-gap oxide of Ti, V, Nb, Ta, Mo or W, the gap in r²SCAN is typically 0 to 15% below the measured edge of absorption, by our tests."], "values": {"net_doping_per_cm3": [1e+18, 1e+19, 1e+20, 1e+21], "seebeck_coefficient_microvolt_per_K": {"300 K": [-433, -241, -90, -91], "600 K": [-601, -406, -238, -158], "900 K": [-756, -558, -368, -217]}, "seebeck_coefficient_with_scattering_by_density_of_states_microvolt_per_K": {"300 K": [-382, -191, -36, 83], "600 K": [-504, -308, -126, 17], "900 K": [-618, -420, -226, -52]}, "seebeck_coefficient_by_axis_microvolt_per_K": {"best conducting": {"300 K": [-437, -245, -90, -92], "600 K": [-597, -401, -231, -155], "900 K": [-751, -554, -364, -213]}, "second": {"300 K": [-431, -239, -90, -110], "600 K": [-597, -402, -231, -176], "900 K": [-772, -575, -385, -232]}, "third": {"300 K": [-431, -238, -90, -66], "600 K": [-611, -416, -251, -140], "900 K": [-744, -546, -355, -203]}}, "conductivity_over_relaxation_time_1e18_per_ohm_m_s": {"300 K": [0.042, 0.42, 3.6, 13], "600 K": [0.022, 0.22, 1.9, 9.5], "900 K": [0.0095, 0.095, 0.9, 6.7]}, "conductivity_over_relaxation_time_by_axis_1e18_per_ohm_m_s": {"best conducting": {"300 K": [0.047, 0.47, 4.2, 15], "600 K": [0.025, 0.25, 2.1, 11], "900 K": [0.01, 0.1, 0.99, 7.4]}, "second": {"300 K": [0.041, 0.4, 3.4, 13], "600 K": [0.021, 0.21, 1.7, 9.7], "900 K": [0.0095, 0.094, 0.9, 7.0]}, "third": {"300 K": [0.039, 0.38, 3.1, 11], "600 K": [0.021, 0.2, 1.7, 8.3], "900 K": [0.0087, 0.086, 0.82, 5.8]}}, "fermi_level_above_the_conduction_band_bottom_eV": {"300 K": [-0.06, 0.0, 0.11, 0.24], "600 K": [-0.22, -0.1, 0.03, 0.17], "900 K": [-0.45, -0.28, -0.1, 0.09]}, "conductivity_mass_in_electron_masses": {"300 K": [0.67, 0.67, 0.79, 2.2], "600 K": [1.3, 1.3, 1.5, 3.0], "900 K": [3.0, 3.0, 3.1, 4.2]}, "seebeck_mass_in_electron_masses": {"300 K": [0.63, 0.63, 0.69, 3.2], "600 K": [1.2, 1.2, 1.4, 3.3], "900 K": [2.5, 2.6, 2.7, 3.7]}, "highest_power_factor_over_relaxation_time_1e10_W_per_m_K2_s": {"300 K": 11, "600 K": 24, "900 K": 32}, "doping_at_that_power_factor_per_cm3": {"300 K": 1e+21, "600 K": 1e+21, "900 K": 1e+21}, "seebeck_coefficient_at_that_power_factor_microvolt_per_K": {"300 K": -91, "600 K": -158, "900 K": -217}, "with_a_coefficient_of_at_least_100_microvolt_per_K": {"highest_power_factor_over_relaxation_time_1e10_W_per_m_K2_s": {"300 K": 3.1}, "doping_at_that_power_factor_per_cm3": {"300 K": 4e+19}, "seebeck_coefficient_at_that_power_factor_microvolt_per_K": {"300 K": -140}}, "gap_of_these_bands_eV": 4.69}, "structure": {"cell": {"a": 9.726, "b": 5.62, "c": 5.651, "beta": 125.44}, "sites": [["Sr", "4i", 0.2502, 0, 0.7534], ["Ti", "2a", 0, 0, 0], ["Sn", "2d", 0, 0.5, 0.5], ["O", "4i", 0.2442, 0, 0.2974], ["O", "8j", 0.0279, 0.2447, 0.7839]], "relaxed_in": "r²SCAN", "starting_structure": "a calculated one from the Alexandria database"}, "ground_state": {"method": "r²SCAN", "program": "dft", "energy_above_hull_meV_per_atom": 8, "magnetic_order": "none"}, "notes_on_the_results": {"notes": ["HSE06's levels were calculated at every k-point. A rough fit to them, from r²SCAN's bands, served only to choose the first of those k-points.", "The bands have a gap of 4.69 eV, against a gap of 3.56 eV in r²SCAN with spin–orbit coupling.", "Within 0.3 eV of their bottom, the conduction bands have minima at the zone-boundary point k = (1, 0, 0) (one valley), at the zone-boundary point k = (0.5, 0.5, −0.5) (2 valleys, 0.18 eV higher), at the zone-boundary point k = (1, 0, 0) (one valley, 0.26 eV higher) and at the zone-boundary point k = (0.5, 0.5, −0.5) (2 valleys, 0.29 eV higher). Here k is in the reciprocal axes of the conventional cell. Valleys with a barrier of under 15 meV between them count as one. Where two bands cross, the interpolation can make the crossing look like a valley.", "The sums count the calculated bands' states within 1.2 eV of the band edges, with BoltzTraP2's limit on the Fermi function's argument (fd._FD_XMAX) set to 60. For the second set, our script finds the mean squared velocity at each energy in bins of 0.005 meV, on up to eight randomly shifted k-meshes.", "BoltzTraP2 interpolated the bands from 376 k-points that symmetry leaves distinct, and misses further points near the edges by about 1 meV. As a check, the sums were repeated with those further points in the interpolation, with other random shifts. That changes the given tables of Seebeck coefficients and conductivities by 1% or less, with a coefficient's size taken as at least 86 μV/K and at most 500.", "The highest power factor is sought among the dopings of 10¹⁷ to 10²¹ per cm³ that give the coefficient the carriers' own sign, and leave the Fermi level within 0.5 eV of the gap. At 300, 600 and 900 K it is still rising at one of those limits. At 300 K its coefficient is under 100 μV/K in size, so the carriers' own conduction of heat would leave a poor thermoelectric."]}, "run_times": {"this_property": ["r²SCAN+SOC single point with band energies, 7 runs (10 atoms, 4×4×4 k-mesh): from 6 s (bands at 17 k-points) to 36 s (bands at 138 k-points) on 16 vCPUs, summing to 2.0 min.", "Gaussian-process model of a hybrid's correction to the bands, 4 runs: 2 to 3 s each on 4 vCPUs (AMD EPYC), summing to 9 s.", "HSE06+SOC single point with band energies, 3 runs (10 atoms, 48 k-points, light settings): from 38 s to 1.7 min (both of those: bands at 14 k-points) on 16 vCPUs, summing to 3.7 min.", "HSE06+SOC single point with band energies, 4 runs (10 atoms, 48 k-points, light settings): from 4.8 min to 11 min (both of those: bands at 131 k-points) on 16 vCPUs (Intel Xeon), summing to 32 min.", "BoltzTraP2, band interpolation and Boltzmann transport, 2 runs (10 atoms, 12 bands): 21 s (376 irreducible k-points) and 27 s (408 irreducible k-points) on 4 vCPUs (AMD EPYC).", "BoltzTraP2, band interpolation and search for valleys (10 atoms, 12 bands, 376 irreducible k-points): 6 s on 4 vCPUs (AMD EPYC).", "Together these used 10 vCPU-hours."]}}